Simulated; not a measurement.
{"formula": "K2NiF5", "space_group": "P4/mmm", "property": "refractive index and optical absorption", "method": {"name": "r²SCAN+U by independent particles, moved to HSE06's gap, without excitons, local fields, phonons or spin–orbit coupling", "program": "dft", "known_error": "We have no test on magnets, and in our tests on 54 other crystals with direct gaps over 1.2 eV, it missed the refractive index measured below the gap by 3% on average."}, "notes": ["In a magnet one shift for all transitions is crude, and those within an ion's own shell, which colour many such crystals, are missing.", "The onsets share the error of HSE06's gap. In our tests on 44 magnetic insulators of 3d metals, HSE06 missed the measured gap, mostly an edge of absorption, by 0.7 eV on average, and was usually too wide.", "The remaining notes are on the crystal's structure and ground state.", "In our tests on five chlorides and bromides, the gap in r²SCAN with a U was up to 1.5 eV too narrow. We have tested no fluoride, whose gap may be several eV too narrow.", "r²SCAN+U can choose the wrong magnetic order, or give one to a crystal that really has none."], "structure": {"cell": {"a": 5.714, "c": 3.937}, "sites": [["K", "2e", 0, 0.5, 0.5], ["Ni", "1a", 0, 0, 0], ["F", "1b", 0, 0, 0.5], ["F", "4j", 0.2246, 0.2246, 0]], "relaxed_in": "r²SCAN+U (U = 2.4 eV on Ni)", "starting_structure": "a calculated one, made by putting other elements into a structure from the Materials Project or the Crystallography Open Database and relaxing it with the learned potential PET-OMat"}, "values": {"refractive_index_at_long_wavelengths": 1.49, "electronic_permittivity": 2.22, "refractive_index_at_589_nm": 1.51, "refractive_index_at_589_nm_by_polarisation": {"across c": 1.53, "along c": 1.46}, "birefringence_at_long_wavelengths": 0.067, "birefringence_at_589_nm": 0.075, "abbe_number": 33, "onset_of_direct_absorption_at_1_per_μm_eV": 4.41, "onset_above_band_gap_eV": 0.74, "onset_of_direct_absorption_at_10_per_μm_eV": 5.12, "direct_absorption_at_589_nm_per_μm": 0, "efficiency_of_an_ideal_solar_cell_0.5_μm_thick_by_direct_absorption_percent": 0.0}, "ground_state": {"method": "r²SCAN+U", "program": "dft", "energy_above_hull_meV_per_atom": 1, "magnetic_order": "antiferromagnetic"}, "notes_on_the_results": {"notes": ["Every transition is moved up by 1.79 eV, which makes the least direct gap 3.70 eV, as in HSE06. The band gap in HSE06 is 3.67 eV, and without phonons nothing is absorbed between the two.", "The transition across r²SCAN+U's least direct gap is forbidden or nearly so: its Kane energy 2|p|²/m is under 0.01 eV. The first transition at that point whose mean Kane energy is 1 eV or more lies 2.16 eV higher.", "Direct absorption that is under 1 per μm, but can still matter in a thick piece, begins at the least direct gap of 3.70 eV.", "Some polarisation reaches 1 per μm at 4.39 eV, and each has done so by 5.79 eV. But they don't all reach it at once until 6.23 eV. By axis, it is first reached at 4.39 eV across c and 5.78 eV along c.", "Up to 11 eV, the mean ε₂, smoothed by 0.1 eV, has 7 peaks, of which the lowest in energy and the most prominent are 1.4 at 5.3 eV, 1.8 at 5.9 eV, 4.2 at 6.7 eV and 2.2 at 8.3 eV."]}, "run_times": {"this_property": ["HSE06 single point with band energies (16 atoms, 3×3×3 k-mesh, bands at 5 k-points, spin-polarised): 24 s on 16 vCPUs (AMD EPYC).", "r²SCAN+U single point with independent-particle optics (16 atoms, 192 k-points, 48-point k-mesh for the optics, 134 bands, k·p interpolation between the k-points, spin-polarised): 24 s on 16 vCPUs (AMD EPYC).", "r²SCAN+U single point with independent-particle optics (16 atoms, 192 k-points, 1 k-point for the optics, 35 empty bands, spin-polarised): 17 s on 16 vCPUs (AMD EPYC).", "Together these used 17 vCPU-minutes."]}}